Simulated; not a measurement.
{"material": "amorphous Si₀.₆Sc₀.₄O₁.₈ on Ge", "family": "amorphous insulators on silicon, germanium and other cubic channels", "design": {"channel": "Ge", "host": "Si", "guest": "Sc", "share": 0.4, "nitrogen": 0}, "what": "one periodic stack of amorphous Si₀.₆Sc₀.₄O₁.₈ and Ge(001), with two interfaces", "formula": "Sc20Ge88O106Si30", "method": "A stack is periodic, with two abrupt interfaces on Ge(001), and has no native oxide, interlayer, hydrogen or fixed charge. The insulator has just enough extra anions to take the electrons of the faces' cut bonds. The insulator was melted and quenched between the faces by the learned potential PET-MAD, with every mass set to 25 u, under restraints that keep the channel whole, its back bonds free of anions, the anions apart and the film unpolarised. Then r²SCAN relaxed it for up to about eight steps at one k-point, with the channel's inner planes held, and lined up the two sides by the potentials at their atoms. The insulator's edges are medians over 6 cells of the glass alone, which PET-MAD quenched and r²SCAN relaxed. They are from PBE0 with 1/ε∞ of exact exchange, in one snapshot of PET-MAD's zero-point and 300 K vibrations. The channel's edges are HSE06's at r²SCAN's lattice, with the valence edge raised as spin–orbit coupling raises r²SCAN's. The code is our DFT code, but for the channel's lattice and spin–orbit shift and the glass's ε∞, which are VASP's.", "check_against_measurements": {"summary": "This method failed its check, against internal photoemission from one group on 12 channels and photoemission from seven groups on silicon. Between channels, a change in the insulator's conduction edge over the channel's valence edge was 0.68 eV off (root mean square), where 0.5 was allowed and predicting no change gives 0.70. A change of insulator was 0.69 eV off for electrons, against 0.64, and 0.87 for holes, against 0.92. Without silica, both were about twice as far off as predicting no change. Against internal photoemission, the conduction edges of insulators other than silica lay 0.5 eV too low on silicon, on average, and 0.5 eV too high on germanium. Barriers for holes were 0.7 eV too high on average, and Al₂O₃'s and HfO₂'s on silicon 0.9 to 2.3 eV too high. Nine of the alloy channels weren't compared, SiGe among them. The channel's gap, which the barrier for electrons subtracts, is unchecked, as are the density, the permittivity and the bonds.", "properties": {}}, "caveats": ["The potential feels no long-range field, and it sets where the ions near the interface end up, and so the interface's dipole. Melting eight pairs again in r²SCAN moved their mean barriers by up to 0.7 eV, and the standard errors leave that out.", "A stack has a gap if r²SCAN gives it over 0.3 eV at its one k-point. The others are averaged in, and the mean is unsound if they are the majority.", "By our own rule, a cell is partly crystallised if its cations' strongest Bragg peak is over half a perfect crystal's. Glassy ones have 0.15 to 0.4 of it, and some lie between.", "The hybrid's gaps of these glasses can miss those of real films by about 2 eV either way. Silica's is 9.9 eV against a measured 8.9 (Afanas'ev and Stesmans, 2000)."], "this_stack": {"electron_barrier_ev": 3.216, "hole_barrier_ev": 4.019, "r2scan_gap_at_one_k_point_ev": 0.894}, "mean_of_all_stacks": {"electron_barrier_ev": 3.606, "hole_barrier_ev": 3.629, "percent_with_a_gap": 90.0}, "partly_crystallised": false, "strongest_bragg_peak_of_the_cations": 0.127, "mean_atom_of_the_channel_faces": {"bonds_to_insulator_anions": 2.0, "bonds_to_insulator_cations": 0.062, "bonds_along_the_face": 0.0, "share_with_under_four_bonds": 0.062}, "largest_force_left_ev_angstrom": 0.11, "quench_ps": 13.8, "structure_from_learned_potential": {"lattice_angstrom": [[11.361, 0.0, 0.0], [0.0, 11.361, 0.0], [0.0, 0.0, 33.236]], "sites_fractional": [["Ge", 0.0138, 0.0295, 0.4271], ["Ge", 0.238, 0.2314, 0.4468], ["Ge", 0.0638, 0.5488, 0.4248], ["Ge", 0.2343, 0.791, 0.435], ["Ge", 0.5121, 0.9996, 0.4353], ["Ge", 0.727, 0.226, 0.4371], ["Ge", 0.517, 0.5182, 0.4276], ["Ge", 0.7356, 0.7222, 0.4162], ["Ge", 0.138, 0.3591, 0.391], ["Ge", 0.3683, 0.1264, 0.393], ["Ge", 0.1233, 0.8928, 0.3829], ["Ge", 0.3597, 0.6047, 0.3848], ["Ge", 0.6257, 0.368, 0.3894], ["Ge", 0.8671, 0.1334, 0.3874], ["Ge", 0.617, 0.8744, 0.3849], ["Ge", 0.8905, 0.6172, 0.3818], ["Ge", 0.9971, 0.2545, 0.3448], ["Ge", 0.2582, 0.0073, 0.3426], ["Ge", 0.0039, 0.7554, 0.3415], ["Ge", 0.2409, 0.4846, 0.3408], ["Ge", 0.4971, 0.245, 0.3459], ["Ge", 0.7482, 0.9997, 0.3436], ["Ge", 0.4894, 0.7473, 0.3436], ["Ge", 0.752, 0.4921, 0.3433], ["Ge", 0.125, 0.125, 0.2991], ["Ge", 0.375, 0.375, 0.2991], ["Ge", 0.125, 0.625, 0.2991], ["Ge", 0.375, 0.875, 0.2991], ["Ge", 0.625, 0.125, 0.2991], ["Ge", 0.875, 0.375, 0.2991], ["Ge", 0.625, 0.625, 0.2991], ["Ge", 0.875, 0.875, 0.2991], ["Ge", 0.0, 0.0, 0.2564], ["Ge", 0.25, 0.25, 0.2564], ["Ge", 0.0, 0.5, 0.2564], ["Ge", 0.25, 0.75, 0.2564], ["Ge", 0.5, 0.0, 0.2564], ["Ge", 0.75, 0.25, 0.2564], ["Ge", 0.5, 0.5, 0.2564], ["Ge", 0.75, 0.75, 0.2564], ["Ge", 0.125, 0.375, 0.2136], ["Ge", 0.375, 0.125, 0.2136], ["Ge", 0.125, 0.875, 0.2136], ["Ge", 0.375, 0.625, 0.2136], ["Ge", 0.625, 0.375, 0.2136], ["Ge", 0.875, 0.125, 0.2136], ["Ge", 0.625, 0.875, 0.2136], ["Ge", 0.875, 0.625, 0.2136], ["Ge", 0.0, 0.25, 0.1709], ["Ge", 0.25, 0.0, 0.1709], ["Ge", 0.0, 0.75, 0.1709], ["Ge", 0.25, 0.5, 0.1709], ["Ge", 0.5, 0.25, 0.1709], ["Ge", 0.75, 0.0, 0.1709], ["Ge", 0.5, 0.75, 0.1709], ["Ge", 0.75, 0.5, 0.1709], ["Ge", 0.125, 0.125, 0.1282], ["Ge", 0.375, 0.375, 0.1282], ["Ge", 0.125, 0.625, 0.1282], ["Ge", 0.375, 0.875, 0.1282], ["Ge", 0.625, 0.125, 0.1282], ["Ge", 0.875, 0.375, 0.1282], ["Ge", 0.625, 0.625, 0.1282], ["Ge", 0.875, 0.875, 0.1282], ["Ge", 0.0039, 0.997, 0.0823], ["Ge", 0.2516, 0.2478, 0.0855], ["Ge", 0.0001, 0.5038, 0.0865], ["Ge", 0.2624, 0.7417, 0.0847], ["Ge", 0.5073, 0.9935, 0.0834], ["Ge", 0.7639, 0.2381, 0.0852], ["Ge", 0.5051, 0.4941, 0.0865], ["Ge", 0.7595, 0.7495, 0.0831], ["Ge", 0.1195, 0.3737, 0.0466], ["Ge", 0.3877, 0.1319, 0.0439], ["Ge", 0.1375, 0.8674, 0.0438], ["Ge", 0.3961, 0.6177, 0.0403], ["Ge", 0.6405, 0.3726, 0.0488], ["Ge", 0.89, 0.1267, 0.0349], ["Ge", 0.6367, 0.8659, 0.0372], ["Ge", 0.897, 0.6349, 0.0395], ["Ge", 0.9804, 0.2965, 0.9942], ["Ge", 0.2746, 0.9904, 0.0061], ["Ge", 0.056, 0.7278, 0.9935], ["Ge", 0.2507, 0.4929, 0.006], ["Ge", 0.5391, 0.2388, 0.0041], ["Ge", 0.7408, 0.0174, 0.9937], ["Ge", 0.5582, 0.6966, 0.9954], ["Ge", 0.7655, 0.4958, 0.0078], ["Si", 0.1447, 0.3568, 0.6369], ["O", 0.6354, 0.1289, 0.9865], ["O", 0.1875, 0.0853, 0.8828], ["O", 0.6091, 0.6725, 0.858], ["O", 0.2936, 0.5937, 0.6211], ["O", 0.8552, 0.3885, 0.9821], ["Si", 0.5137, 0.7619, 0.84], ["O", 0.9308, 0.8738, 0.8036], ["O", 0.1384, 0.4661, 0.8129], ["Sc", 0.8944, 0.3086, 0.6451], ["O", 0.3516, 0.6425, 0.5233], ["O", 0.509, 0.3143, 0.9596], ["O", 0.085, 0.2414, 0.6577], ["O", 0.1458, 0.5972, 0.9816], ["O", 0.4797, 0.4224, 0.8913], ["O", 0.9056, 0.2647, 0.5844], ["Si", 0.5779, 0.9553, 0.7138], ["Si", 0.4044, 0.067, 0.6585], ["O", 0.039, 0.0246, 0.6787], ["O", 0.3235, 0.4133, 0.5327], ["Si", 0.7563, 0.5394, 0.6729], ["Si", 0.8905, 0.0288, 0.9158], ["O", 0.2382, 0.0768, 0.7952], ["O", 0.1217, 0.12, 0.4495], ["O", 0.3761, 0.8781, 0.9909], ["O", 0.9309, 0.931, 0.8809], ["O", 0.8463, 0.1279, 0.6386], ["O", 0.8919, 0.9032, 0.7259], ["O", 0.5269, 0.5206, 0.5529], ["Si", 0.0872, 0.3535, 0.8395], ["Si", 0.5237, 0.4982, 0.7134], ["O", 0.6066, 0.6916, 0.5125], ["O", 0.9746, 0.0095, 0.585], ["Sc", 0.6584, 0.0647, 0.5156], ["Si", 0.1341, 0.1244, 0.6841], ["O", 0.7099, 0.6632, 0.6551], ["Sc", 0.775, 0.2858, 0.8627], ["Sc", 0.7696, 0.3081, 0.7706], ["O", 0.955, 0.3874, 0.8559], ["O", 0.4068, 0.8275, 0.5645], ["O", 0.3674, 0.1973, 0.5626], ["O", 0.3078, 0.8247, 0.9176], ["O", 0.6291, 0.2011, 0.7725], ["O", 0.6784, 0.3811, 0.8169], ["O", 0.6137, 0.2278, 0.8916], ["O", 0.0387, 0.4515, 0.6388], ["Sc", 0.9881, 0.836, 0.5845], ["O", 0.1164, 0.8744, 0.7518], ["O", 0.769, 0.4557, 0.887], ["O", 0.2145, 0.6354, 0.4182], ["Si", 0.4254, 0.8646, 0.9444], ["O", 0.4087, 0.9453, 0.6318], ["O", 0.253, 0.4138, 0.6631], ["O", 0.4616, 0.4822, 0.4754], ["O", 0.472, 0.5062, 0.6677], ["Si", 0.6055, 0.0769, 0.7961], ["O", 0.1164, 0.664, 0.7783], ["O", 0.2421, 0.5917, 0.8917], ["O", 0.1445, 0.1769, 0.7301], ["Si", 0.9412, 0.4634, 0.7245], ["O", 0.946, 0.7922, 0.5192], ["Si", 0.1847, 0.7519, 0.7452], ["O", 0.4042, 0.388, 0.6049], ["O", 0.3477, 0.3027, 0.8221], ["O", 0.0865, 0.4766, 0.7288], ["O", 0.2682, 0.1027, 0.667], ["Si", 0.0628, 0.7124, 0.503], ["Sc", 0.1401, 0.481, 0.9275], ["O", 0.6048, 0.8308, 0.6091], ["O", 0.4902, 0.3806, 0.7365], ["Sc", 0.3218, 0.1389, 0.8419], ["O", 0.3811, 0.7919, 0.4487], ["Si", 0.7191, 0.7456, 0.6153], ["Si", 0.0728, 0.5297, 0.7753], ["O", 0.0667, 0.2981, 0.9504], ["O", 0.0374, 0.5964, 0.4757], ["O", 0.376, 0.7193, 0.8497], ["Si", 0.4965, 0.1631, 0.5817], ["Si", 0.4905, 0.9035, 0.5947], ["Sc", 0.2669, 0.7095, 0.5754], ["O", 0.149, 0.8, 0.8675], ["O", 0.9095, 0.6243, 0.8523], ["O", 0.1473, 0.8034, 0.4789], ["O", 0.3801, 0.2125, 0.9023], ["O", 0.0882, 0.2446, 0.8089], ["Sc", 0.4666, 0.7857, 0.504], ["Si", 0.9845, 0.9198, 0.7604], ["Si", 0.2686, 0.73, 0.8813], ["Si", 0.3633, 0.4777, 0.6395], ["O", 0.8866, 0.5633, 0.6949], ["O", 0.1157, 0.6897, 0.5467], ["Sc", 0.8619, 0.9672, 0.6716], ["Si", 0.459, 0.7452, 0.7497], ["O", 0.9282, 0.4982, 0.7735], ["Si", 0.3184, 0.3284, 0.5714], ["Sc", 0.3393, 0.4573, 0.8523], ["O", 0.8285, 0.772, 0.4549], ["Sc", 0.1306, 0.9417, 0.9174], ["O", 0.7242, 0.6551, 0.578], ["O", 0.6681, 0.5031, 0.7099], ["O", 0.625, 0.1087, 0.4501], ["O", 0.1161, 0.7579, 0.617], ["O", 0.1742, 0.3536, 0.8788], ["Si", 0.9009, 0.5096, 0.8803], ["Si", 0.1266, 0.1395, 0.7766], ["Sc", 0.5001, 0.3347, 0.7923], ["O", 0.1884, 0.3251, 0.5916], ["Si", 0.4186, 0.5157, 0.5208], ["O", 0.7057, 0.0384, 0.8296], ["Si", 0.6542, 0.5858, 0.5416], ["O", 0.5093, 0.9581, 0.4873], ["O", 0.4764, 0.162, 0.6303], ["O", 0.7603, 0.2364, 0.4891], ["O", 0.7738, 0.4308, 0.6424], ["O", 0.4705, 0.4944, 0.8177], ["Sc", 0.8805, 0.049, 0.829], ["O", 0.7384, 0.476, 0.5301], ["O", 0.5336, 0.8871, 0.8602], ["O", 0.5324, 0.024, 0.5695], ["O", 0.1696, 0.6965, 0.7015], ["O", 0.6002, 0.9804, 0.7615], ["O", 0.6298, 0.6225, 0.4359], ["O", 0.7473, 0.9211, 0.5102], ["O", 0.4941, 0.1012, 0.8268], ["O", 0.7705, 0.9908, 0.9405], ["Si", 0.4969, 0.2921, 0.9115], ["Sc", 0.2085, 0.2005, 0.9259], ["Si", 0.8816, 0.1184, 0.59], ["O", 0.6915, 0.9644, 0.6858], ["O", 0.3199, 0.7713, 0.7568], ["O", 0.5109, 0.7488, 0.9479], ["O", 0.8581, 0.1379, 0.8855], ["O", 0.8471, 0.2175, 0.8107], ["Sc", 0.7563, 0.308, 0.5447], ["O", 0.7767, 0.1084, 0.5577], ["O", 0.2275, 0.049, 0.9599], ["O", 0.9415, 0.9725, 0.4698], ["Sc", 0.1271, 0.6204, 0.653], ["O", 0.8807, 0.3376, 0.7164], ["O", 0.4871, 0.9833, 0.9304], ["Sc", 0.6107, 0.5068, 0.8568], ["O", 0.5938, 0.2384, 0.5582], ["O", 0.4747, 0.0485, 0.6998], ["Si", 0.8588, 0.8699, 0.4881], ["O", 0.2742, 0.4121, 0.9617], ["O", 0.8409, 0.8243, 0.6201], ["O", 0.0559, 0.8016, 0.9483], ["O", 0.4721, 0.6106, 0.7362], ["Sc", 0.5806, 0.0333, 0.8828], ["O", 0.9778, 0.5298, 0.9197], ["O", 0.6645, 0.5886, 0.9799], ["O", 0.5246, 0.7661, 0.7917], ["O", 0.0035, 0.059, 0.777], ["O", 0.5159, 0.8254, 0.7145], ["Sc", 0.98, 0.7794, 0.851], ["O", 0.0031, 0.0474, 0.9431]]}, "structure_after_r2scan": {"lattice_angstrom": [[11.361, 0.0, 0.0], [0.0, 11.361, 0.0], [0.0, 0.0, 33.236]], "sites_fractional": [["Ge", 0.0089, 0.0275, 0.4234], ["Ge", 0.2297, 0.2242, 0.4474], ["Ge", 0.0569, 0.5467, 0.4203], ["Ge", 0.2174, 0.7898, 0.4361], ["Ge", 0.5121, 0.9991, 0.4302], ["Ge", 0.7194, 0.2301, 0.4349], ["Ge", 0.5067, 0.5191, 0.4266], ["Ge", 0.731, 0.7191, 0.4177], ["Ge", 0.1379, 0.3578, 0.3915], ["Ge", 0.3653, 0.1277, 0.3928], ["Ge", 0.1184, 0.891, 0.3815], ["Ge", 0.3545, 0.6072, 0.3841], ["Ge", 0.6161, 0.3697, 0.388], ["Ge", 0.865, 0.1385, 0.3862], ["Ge", 0.6178, 0.8696, 0.3834], ["Ge", 0.8854, 0.6201, 0.3808], ["Ge", 0.9993, 0.2565, 0.3438], ["Ge", 0.2582, 0.0064, 0.3423], ["Ge", 0.0013, 0.7536, 0.3403], ["Ge", 0.2385, 0.4842, 0.3405], ["Ge", 0.4936, 0.2419, 0.3443], ["Ge", 0.7476, 0.9999, 0.343], ["Ge", 0.4878, 0.7451, 0.3428], ["Ge", 0.7492, 0.4921, 0.3427], ["Ge", 0.125, 0.125, 0.2991], ["Ge", 0.375, 0.375, 0.2991], ["Ge", 0.125, 0.625, 0.2991], ["Ge", 0.375, 0.875, 0.2991], ["Ge", 0.625, 0.125, 0.2991], ["Ge", 0.875, 0.375, 0.2991], ["Ge", 0.625, 0.625, 0.2991], ["Ge", 0.875, 0.875, 0.2991], ["Ge", 0.0, 0.0, 0.2564], ["Ge", 0.25, 0.25, 0.2564], ["Ge", 0.0, 0.5, 0.2564], ["Ge", 0.25, 0.75, 0.2564], ["Ge", 0.5, 0.0, 0.2564], ["Ge", 0.75, 0.25, 0.2564], ["Ge", 0.5, 0.5, 0.2564], ["Ge", 0.75, 0.75, 0.2564], ["Ge", 0.125, 0.375, 0.2136], ["Ge", 0.375, 0.125, 0.2136], ["Ge", 0.125, 0.875, 0.2136], ["Ge", 0.375, 0.625, 0.2136], ["Ge", 0.625, 0.375, 0.2136], ["Ge", 0.875, 0.125, 0.2136], ["Ge", 0.625, 0.875, 0.2136], ["Ge", 0.875, 0.625, 0.2136], ["Ge", 0.0, 0.25, 0.1709], ["Ge", 0.25, 0.0, 0.1709], ["Ge", 0.0, 0.75, 0.1709], ["Ge", 0.25, 0.5, 0.1709], ["Ge", 0.5, 0.25, 0.1709], ["Ge", 0.75, 0.0, 0.1709], ["Ge", 0.5, 0.75, 0.1709], ["Ge", 0.75, 0.5, 0.1709], ["Ge", 0.125, 0.125, 0.1282], ["Ge", 0.375, 0.375, 0.1282], ["Ge", 0.125, 0.625, 0.1282], ["Ge", 0.375, 0.875, 0.1282], ["Ge", 0.625, 0.125, 0.1282], ["Ge", 0.875, 0.375, 0.1282], ["Ge", 0.625, 0.625, 0.1282], ["Ge", 0.875, 0.875, 0.1282], ["Ge", 0.999, 0.0013, 0.0833], ["Ge", 0.2477, 0.2509, 0.085], ["Ge", 0.9964, 0.5073, 0.0868], ["Ge", 0.2576, 0.7472, 0.0845], ["Ge", 0.5018, 0.9961, 0.0829], ["Ge", 0.7554, 0.245, 0.0853], ["Ge", 0.4977, 0.4986, 0.0861], ["Ge", 0.7524, 0.7549, 0.0836], ["Ge", 0.1171, 0.3813, 0.046], ["Ge", 0.3787, 0.1318, 0.0418], ["Ge", 0.1301, 0.8731, 0.0437], ["Ge", 0.3861, 0.6231, 0.0393], ["Ge", 0.6266, 0.3736, 0.0469], ["Ge", 0.8818, 0.133, 0.037], ["Ge", 0.6286, 0.87, 0.0364], ["Ge", 0.8861, 0.6383, 0.0409], ["Ge", 0.9694, 0.3045, 0.9971], ["Ge", 0.2625, 0.9928, 0.0032], ["Ge", 0.0382, 0.737, 0.9952], ["Ge", 0.2367, 0.5071, 0.0035], ["Ge", 0.5264, 0.2387, 0.0012], ["Ge", 0.7321, 0.0268, 0.997], ["Ge", 0.5473, 0.7004, 0.9947], ["Ge", 0.754, 0.5012, 0.009], ["Si", 0.0966, 0.3782, 0.6313], ["O", 0.6278, 0.1344, 0.9825], ["O", 0.1635, 0.0786, 0.8769], ["O", 0.5572, 0.6934, 0.8526], ["O", 0.2552, 0.6176, 0.6179], ["O", 0.8442, 0.3932, 0.9836], ["Si", 0.4576, 0.7741, 0.832], ["O", 0.8855, 0.8851, 0.8019], ["O", 0.0947, 0.483, 0.8116], ["Sc", 0.843, 0.3381, 0.6444], ["O", 0.335, 0.6544, 0.5172], ["O", 0.4808, 0.3089, 0.9568], ["O", 0.0352, 0.2646, 0.653], ["O", 0.1227, 0.6063, 0.9809], ["O", 0.4464, 0.4257, 0.8887], ["O", 0.8525, 0.2918, 0.5839], ["Si", 0.5221, 0.9668, 0.7085], ["Si", 0.3507, 0.0827, 0.6537], ["O", 0.9866, 0.044, 0.6734], ["O", 0.2939, 0.4294, 0.5276], ["Si", 0.7061, 0.5678, 0.6731], ["Si", 0.8719, 0.0399, 0.9149], ["O", 0.1945, 0.0936, 0.7881], ["O", 0.1158, 0.1105, 0.4491], ["O", 0.3591, 0.8773, 0.9875], ["O", 0.9002, 0.9392, 0.8797], ["O", 0.7939, 0.1564, 0.6387], ["O", 0.8295, 0.9406, 0.7262], ["O", 0.5001, 0.5372, 0.5518], ["Si", 0.0472, 0.3669, 0.8374], ["Si", 0.4727, 0.5123, 0.711], ["O", 0.5832, 0.7072, 0.51], ["O", 0.9292, 0.0461, 0.584], ["Sc", 0.6528, 0.0634, 0.51], ["Si", 0.0813, 0.1445, 0.679], ["O", 0.6666, 0.6928, 0.6541], ["Sc", 0.7336, 0.2958, 0.8631], ["Sc", 0.7345, 0.3194, 0.771], ["O", 0.9149, 0.3993, 0.8539], ["O", 0.3702, 0.8466, 0.558], ["O", 0.3236, 0.2155, 0.5589], ["O", 0.2862, 0.8167, 0.9149], ["O", 0.6008, 0.21, 0.7665], ["O", 0.6391, 0.3887, 0.8164], ["O", 0.5756, 0.2292, 0.8875], ["O", 0.9932, 0.4766, 0.6331], ["Sc", 0.9339, 0.8751, 0.5808], ["O", 0.0548, 0.8864, 0.7446], ["O", 0.7304, 0.4687, 0.8859], ["O", 0.2048, 0.6374, 0.4166], ["Si", 0.4063, 0.8557, 0.9415], ["O", 0.3574, 0.9628, 0.6258], ["O", 0.2049, 0.4332, 0.6578], ["O", 0.4523, 0.483, 0.4747], ["O", 0.4292, 0.511, 0.6642], ["Si", 0.5647, 0.0888, 0.7898], ["O", 0.0728, 0.6786, 0.7733], ["O", 0.2066, 0.5914, 0.8898], ["O", 0.0876, 0.1942, 0.7256], ["Si", 0.8941, 0.484, 0.7236], ["O", 0.9459, 0.7882, 0.5201], ["Si", 0.1267, 0.7665, 0.7374], ["O", 0.3579, 0.4095, 0.6005], ["O", 0.3042, 0.3178, 0.8185], ["O", 0.0396, 0.4881, 0.7275], ["O", 0.2146, 0.1204, 0.6618], ["Si", 0.0526, 0.6948, 0.503], ["Sc", 0.1086, 0.4813, 0.928], ["O", 0.5593, 0.8518, 0.605], ["O", 0.4522, 0.3938, 0.7353], ["Sc", 0.2784, 0.1507, 0.8355], ["O", 0.367, 0.8045, 0.4445], ["Si", 0.6752, 0.7713, 0.6135], ["Si", 0.0294, 0.544, 0.7734], ["O", 0.0514, 0.3073, 0.9519], ["O", 0.0126, 0.6025, 0.4685], ["O", 0.3258, 0.7179, 0.843], ["Si", 0.4532, 0.1842, 0.579], ["Si", 0.4456, 0.9255, 0.5897], ["Sc", 0.2347, 0.7183, 0.567], ["O", 0.112, 0.8008, 0.8684], ["O", 0.8708, 0.6367, 0.8525], ["O", 0.1472, 0.7894, 0.484], ["O", 0.3466, 0.212, 0.898], ["O", 0.0465, 0.2619, 0.805], ["Sc", 0.4436, 0.7984, 0.5009], ["Si", 0.9304, 0.9384, 0.7585], ["Si", 0.2324, 0.7283, 0.8792], ["Si", 0.3182, 0.4961, 0.6359], ["O", 0.837, 0.5852, 0.6953], ["O", 0.106, 0.6333, 0.5415], ["Sc", 0.807, 0.9933, 0.6701], ["Si", 0.3998, 0.7564, 0.7418], ["O", 0.8836, 0.517, 0.7728], ["Si", 0.2757, 0.3477, 0.5667], ["Sc", 0.3037, 0.4664, 0.8504], ["O", 0.7958, 0.7614, 0.4632], ["Sc", 0.1105, 0.9392, 0.9153], ["O", 0.6908, 0.678, 0.5773], ["O", 0.6146, 0.538, 0.7095], ["O", 0.6371, 0.096, 0.4435], ["O", 0.07, 0.7799, 0.6023], ["O", 0.1346, 0.3568, 0.8761], ["Si", 0.8643, 0.5198, 0.88], ["Si", 0.0792, 0.1561, 0.7724], ["Sc", 0.4625, 0.3406, 0.7908], ["O", 0.1435, 0.3469, 0.5861], ["Si", 0.3972, 0.5256, 0.5177], ["O", 0.6571, 0.0426, 0.8249], ["Si", 0.6264, 0.6044, 0.5405], ["O", 0.5109, 0.9625, 0.4832], ["O", 0.4254, 0.179, 0.6274], ["O", 0.7286, 0.2422, 0.4884], ["O", 0.7226, 0.4594, 0.6425], ["O", 0.4361, 0.5023, 0.8158], ["Sc", 0.8337, 0.0568, 0.8289], ["O", 0.7114, 0.496, 0.529], ["O", 0.4588, 0.9079, 0.8472], ["O", 0.4901, 0.0464, 0.5661], ["O", 0.1025, 0.7121, 0.6936], ["O", 0.5447, 0.9911, 0.7563], ["O", 0.6232, 0.6182, 0.4341], ["O", 0.7684, 0.9351, 0.5168], ["O", 0.4535, 0.131, 0.8182], ["O", 0.7795, 0.9878, 0.9474], ["Si", 0.4609, 0.2945, 0.9087], ["Sc", 0.1663, 0.191, 0.9219], ["Si", 0.8304, 0.1475, 0.5905], ["O", 0.6345, 0.9816, 0.6803], ["O", 0.2625, 0.7944, 0.746], ["O", 0.4915, 0.7406, 0.9466], ["O", 0.8152, 0.1412, 0.8855], ["O", 0.8053, 0.2249, 0.8119], ["Sc", 0.7075, 0.3272, 0.5431], ["O", 0.724, 0.1305, 0.5592], ["O", 0.2109, 0.0456, 0.9563], ["O", 0.9371, 0.9499, 0.4624], ["Sc", 0.0809, 0.6456, 0.6416], ["O", 0.8332, 0.3586, 0.7148], ["O", 0.4722, 0.9698, 0.9249], ["Sc", 0.5725, 0.5242, 0.8543], ["O", 0.5475, 0.2731, 0.5609], ["O", 0.4163, 0.0579, 0.6956], ["Si", 0.856, 0.8633, 0.4885], ["O", 0.2571, 0.4325, 0.9584], ["O", 0.7939, 0.8551, 0.6188], ["O", 0.0306, 0.8184, 0.9513], ["O", 0.3982, 0.6199, 0.7294], ["Sc", 0.5242, 0.0434, 0.8745], ["O", 0.9462, 0.5351, 0.9184], ["O", 0.6546, 0.5932, 0.9798], ["O", 0.4673, 0.7685, 0.7837], ["O", 0.9589, 0.0733, 0.7767], ["O", 0.4657, 0.8343, 0.7079], ["Sc", 0.9432, 0.79, 0.8487], ["O", 0.9973, 0.0747, 0.9332]]}, "definitions": "The barrier for holes is the channel's valence edge less the insulator's, and that for electrons is the insulator's conduction edge less the channel's. By our own rule, the glass's valence edge passes over one filled level for every 20 anions, which in oxides usually puts it 0.2 to 0.7 eV under the highest, and with nitrogen can put it further. Its conduction edge passes over up to as many empty levels that are spread over fewer than ten atoms.", "run_times": ["r²SCAN and HSE06 on the channel's crystal in our DFT code (8 atoms): 44 s on 16 vCPUs (Intel Xeon).", "melt, quench and vibrations of the glass with PET-MAD, 6 runs (112 atoms): 978 to 3,005 s each on 4 vCPUs (AMD EPYC, Intel Xeon).", "r²SCAN relaxation of the glass in our DFT code, 6 runs (112 atoms): 117 to 459 s each on 16 vCPUs (AMD EPYC).", "levels of the glass in our DFT code, once with HSE06 and twice with dielectric-dependent PBE0, 6 runs (112 atoms): 226 to 379 s each on 16 vCPUs (AMD EPYC, Intel Xeon).", "melt and quench of the insulator on the channel with PET-MAD, 10 runs (244 atoms): 617 to 1,587 s each on 16 vCPUs (AMD EPYC, Intel Xeon).", "r²SCAN relaxation of the stack in our DFT code, 10 runs (244 atoms): 232 to 1,167 s each on 16 vCPUs (AMD EPYC, Intel Xeon)."]}